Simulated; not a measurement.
{"formula": "Cu4Au2Zn", "space_group": "I4/mmm", "property": "plasma frequency and Fermi velocity", "method": {"name": "r²SCAN", "program": "The DFT code and BoltzTraP2 26.3.1", "known_error": "In our tests on 28 metals, its plasma frequencies missed the measured ones by 13% in the median and were mostly too high, most of all in the magnets Fe and FeSn, at 1.7 and 2.6 times the measured."}, "notes": ["BoltzTraP2 interpolated the bands from 1183 irreducible k-points. The sums over the Fermi surface are at 300 K, without spin–orbit coupling. The plasma frequency is Drude's, unscreened. All electrons are taken to have one mean free path λ, which isn't calculated. Correlations that make electrons heavier are left out."], "values": {"plasma_frequency_eV": 5.89, "rms_fermi_velocity_1e5_m_per_s": 8.33, "resistivity_times_mean_free_path_1e-16_ohm_m2": 12.7, "lowest_plasma_frequency_eV": 5.41, "highest_plasma_frequency_eV": 6.12, "resistivity_times_mean_free_path_along_best_axis_1e-16_ohm_m2": 12.1, "resistivity_times_mean_free_path_along_worst_axis_1e-16_ohm_m2": 13.9}, "structure": {"cell": {"a": 5.208, "c": 7.528}, "sites": [["Cu", "8f", 0.25, 0.25, 0.25], ["Au", "4c", 0, 0.5, 0], ["Zn", "2a", 0, 0, 0]], "relaxed_in": "r²SCAN", "starting_structure": "a calculated one from the Alexandria database"}, "ground_state": {"method": "r²SCAN", "program": "dft", "energy_above_hull_meV_per_atom": 78, "magnetic_order": "none"}, "notes_on_the_results": {"notes": ["The plasma frequency is 6.12 eV in the ab plane and 5.41 along c, with a root mean square of 5.89. On their own k-mesh, these sums have 0.28 states per eV and atom at the Fermi level.", "The resistivity times λ is 12.1 × 10⁻¹⁶ Ω m² in the ab plane and 13.9 along c, with a harmonic mean of 12.7."]}, "run_times": {"this_property": ["r²SCAN single point with band energies, 2 runs (7 atoms, 432 k-points): 11 s (bands at 75 k-points) and 15 s (bands at 180 k-points) on 4 vCPUs (AMD EPYC).", "r²SCAN single point with band energies, 5 runs (7 atoms, 432 k-points): from 6 s (bands at 320 k-points) to 12 s (bands at 1,183 k-points) on 16 vCPUs (AMD EPYC), summing to 44 s.", "BoltzTraP2, band interpolation and Boltzmann transport, 4 runs (7 atoms, 4 bands): from 8 s (444 irreducible k-points) to 24 s (1,183 irreducible k-points) on 4 vCPUs (AMD EPYC), summing to 50 s.", "Together these used 17 vCPU-minutes."]}}